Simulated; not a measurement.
{"material": "amorphous Ge₁₉Se₄₄Te₃₇", "family": "infrared chalcogenide glasses", "design": {"base": "Se", "second": "Te", "second_percent": 37, "third": "Ge", "third_percent": 19, "fourth": null, "fourth_percent": 0}, "nominal_atomic_percent": {"Ge": 19.0, "Se": 44.0, "Te": 37.0}, "method": "One cell of this glass, which learned potentials quenched from the melt and DFT then relaxed. One cell's values scatter about the glass's. The melts were cooled under a load, which was chosen to bring six trial glasses near their measured densities. So fast a quench leaves more disorder than a real glass has, and the composition may really crystallise or unmix. VASP then calculated the cells in r²SCAN+rVV10 at one k-point, without spin. A cell counts as relaxed if no force is over 0.15 eV/Å. A learned potential proposes how the ions follow a strain or a field, and directions in which it slides are pinned. That can leave one cell's modulus a fifth too high. The moduli are Voigt's averages, an upper bound. Neighbours are counted within 0.4 Å of the sum of their covalent radii but not across four-membered rings, and their means are over the atoms. The mean bond length averages each kind of bond's median. The formation energy is from the elements' crystals and molecules, whose runs had their own cutoff and k-meshes, with no correction. The electrons' responses are plain r²SCAN's. The spectrum is of independent electrons on a finer mesh, with the empty bands raised by HSE06's shift. Tauc's line is fitted where α is 100,000 to 400,000 per cm. The index is at 1550 nm, from that spectrum alone. The index leaves out the defects' absorption, below the Tauc gap or under 0.25 eV in r²SCAN. A nearly gapless cell's index can be a fifth from the others'.", "check_against_measurements": {"summary": "Against measurements on chalcogenide films and glasses, this method's mean error, and its root-mean-square error in a change, were: density 3% low and 4% (32 cases, and 1 with no value); Young's modulus 14% low and 20% (32 cases); index 7% high and 11% (18 cases); dielectric constant κ 4% high and 24% (8 cases, and 2 with no value); Tauc gap 22% low and 29% (27 cases). Over amorphous materials of all sorts, they were 1% high and 2% for 50 bond lengths, and 1% high and 13% for 53 coordination numbers. Between like materials the Tauc gap did no better than predicting no change. There were too few cases to judge dielectric constant κ. No formation energy or thermal conductivity was compared.", "properties": {"density": {"bar": "met", "least_change_taken_as_resolved": "10%"}, "Young's modulus": {"bar": "missed, with an error in a change of 20%, against a bar of 13% and 44% for predicting no change", "least_change_taken_as_resolved": "22%"}, "refractive index": {"bar": "missed, with an error in a change of 11%, against a bar of 3.5% and 22% for predicting no change", "least_change_taken_as_resolved": "13%"}, "mean bond length": {"bar": "missed, with an error in a change of 2.7% among films, against a bar of 2% and 22% for predicting no change", "least_change_taken_as_resolved": "4%"}, "mean coordination number": {"bar": "missed, with an error in a change of 13% (15% among films), against a bar of 10% and 69% for predicting no change", "least_change_taken_as_resolved": "17%"}}, "failed": {"Tauc gap, between like materials": "an error in a change of 29%, against a bar of 9% and 24% for predicting no change"}}, "atoms_in_the_cell": {"Ge": 19, "Se": 44, "Te": 37}, "density_g_per_cm3": 4.919, "youngs_modulus_gpa": 19.614, "mean_coordination": 2.36, "mean_bond_length_angstrom": 2.513, "formation_energy_ev_per_atom": -0.059, "refractive_index": 3.28, "tauc_gap_ev": 1.122, "bulk_modulus_gpa": 14.886, "shear_modulus_gpa": 7.659, "hse06_gap_between_levels_at_gamma_ev": 0.335, "failures": ["It gave no response to a field. Its gap in r²SCAN is under 0.25 eV, which is too narrow for a finite field."], "structure_from_the_learned_potential": {"cubic_cell_side_angstrom": 14.739, "positions_angstrom": {"Ge": [[5.901, 9.961, 4.935], [1.86, 5.455, 4.244], [3.143, 14.703, 6.419], [5.805, 9.199, 8.564], [14.724, 8.417, 8.417], [3.128, 11.208, 13.445], [0.936, 10.114, 10.739], [13.359, 14.15, 12.547], [14.247, 14.702, 4.956], [8.203, 7.511, 6.368], [3.928, 4.14, 1.88], [6.1, 1.047, 0.682], [6.818, 7.319, 11.457], [5.906, 9.922, 13.482], [0.379, 6.602, 11.532], [12.007, 5.923, 13.341], [13.723, 0.05, 1.271], [6.117, 2.108, 5.789], [3.433, 2.404, 13.477]], "Se": [[11.578, 6.229, 0.86], [3.782, 8.95, 13.063], [1.672, 1.771, 12.018], [8.099, 9.306, 7.928], [3.88, 0.483, 0.107], [1.94, 12.093, 11.524], [13.866, 10.522, 9.208], [10.486, 13.602, 0.568], [9.028, 3.9, 13.949], [0.971, 0.98, 6.553], [6.156, 3.352, 1.477], [4.144, 0.609, 8.488], [4.238, 6.524, 2.093], [2.564, 5.663, 11.222], [7.11, 14.536, 2.427], [7.365, 8.184, 4.244], [10.766, 4.138, 12.379], [11.494, 8.097, 12.474], [14.22, 5.104, 13.088], [3.241, 12.355, 6.704], [10.566, 7.29, 6.251], [2.19, 8.819, 9.196], [7.249, 5.38, 6.992], [14.472, 14.243, 10.414], [12.234, 13.071, 2.045], [3.771, 6.871, 4.365], [2.827, 3.321, 3.805], [5.111, 7.303, 9.796], [2.168, 11.6, 0.782], [5.18, 11.093, 9.838], [2.465, 4.114, 0.036], [5.312, 12.215, 13.498], [4.459, 9.071, 6.629], [0.66, 0.279, 2.912], [7.726, 9.438, 12.021], [12.192, 1.126, 5.137], [0.399, 8.738, 12.596], [11.948, 1.246, 12.788], [5.344, 3.181, 12.289], [7.674, 0.7, 13.618], [13.808, 6.522, 9.568], [0.342, 14.139, 14.18], [4.632, 0.598, 4.639], [13.657, 12.397, 5.409]], "Te": [[10.492, 9.202, 0.95], [14.44, 7.801, 5.929], [6.766, 4.406, 4.56], [14.35, 10.507, 1.647], [6.118, 0.86, 11.558], [8.43, 0.84, 5.743], [12.961, 2.893, 9.241], [4.844, 2.979, 7.904], [9.56, 11.682, 4.334], [9.434, 0.892, 1.752], [4.332, 10.625, 2.931], [11.331, 12.476, 6.502], [8.739, 2.652, 9.782], [10.682, 3.838, 8.128], [5.893, 6.19, 13.596], [12.656, 3.126, 3.576], [9.811, 3.795, 4.019], [11.083, 11.705, 10.408], [8.66, 6.021, 10.147], [10.525, 6.45, 3.83], [6.642, 9.114, 1.126], [8.48, 11.212, 1.197], [12.387, 11.699, 12.81], [7.093, 12.722, 9.316], [8.476, 6.262, 0.03], [12.361, 0.122, 9.136], [7.131, 12.273, 5.48], [9.146, 0.319, 8.366], [2.023, 3.475, 10.119], [0.682, 5.274, 6.54], [0.035, 6.224, 2.506], [10.404, 8.093, 10.166], [1.435, 8.366, 1.536], [12.108, 9.495, 3.143], [12.302, 2.167, 0.662], [8.8, 12.931, 11.498], [2.144, 11.41, 4.603]]}}, "structure_relaxed_by_dft": {"cubic_cell_side_angstrom": 14.786, "positions_angstrom": {"Ge": [[5.968, 9.94, 5.069], [2.0, 5.632, 4.284], [3.187, 0.053, 6.427], [5.822, 9.04, 8.621], [14.716, 8.439, 8.473], [3.121, 11.224, 13.502], [0.896, 10.104, 10.817], [13.384, 14.166, 12.471], [14.432, 0.012, 4.792], [8.265, 7.468, 6.363], [3.867, 4.132, 1.85], [6.057, 1.014, 0.61], [6.86, 7.205, 11.482], [5.888, 9.908, 13.478], [0.287, 6.601, 11.595], [12.022, 5.988, 13.509], [13.846, 0.087, 1.118], [6.189, 2.123, 5.73], [3.362, 2.382, 13.459]], "Se": [[12.095, 6.581, 0.965], [3.739, 8.941, 13.151], [1.539, 1.874, 11.997], [8.101, 9.234, 7.962], [3.834, 0.429, 0.019], [1.896, 12.097, 11.594], [13.871, 10.54, 9.288], [10.503, 13.732, 0.494], [9.197, 4.105, 0.054], [1.019, 1.082, 6.442], [6.079, 3.313, 1.421], [4.147, 0.764, 8.502], [4.282, 6.516, 1.99], [2.487, 5.704, 11.294], [7.081, 14.586, 2.394], [7.449, 8.225, 4.251], [10.544, 4.192, 12.934], [11.363, 8.099, 12.612], [14.095, 4.955, 12.947], [3.269, 12.487, 6.819], [10.618, 7.235, 6.307], [2.148, 8.822, 9.254], [7.363, 5.279, 6.911], [14.4, 14.109, 10.273], [12.304, 13.186, 1.899], [4.023, 6.911, 4.294], [2.803, 3.42, 3.841], [5.142, 7.121, 9.818], [2.206, 11.677, 0.802], [5.075, 10.858, 9.945], [2.362, 4.052, 0.023], [5.321, 12.214, 13.48], [4.459, 9.014, 6.688], [0.801, 0.23, 2.727], [7.724, 9.349, 12.045], [12.335, 1.124, 4.87], [0.347, 8.732, 12.694], [12.016, 1.225, 12.708], [5.262, 3.154, 12.237], [7.629, 0.734, 13.594], [13.785, 6.552, 9.614], [0.363, 14.111, 14.068], [4.691, 0.586, 4.632], [13.891, 12.552, 5.486]], "Te": [[10.521, 9.129, 1.119], [14.368, 7.818, 5.994], [6.904, 4.378, 4.461], [14.295, 10.636, 1.615], [6.037, 0.823, 11.567], [8.555, 0.955, 5.821], [13.101, 2.62, 8.849], [5.011, 3.076, 7.859], [9.52, 11.682, 4.422], [9.404, 0.883, 1.8], [4.469, 10.867, 3.094], [11.557, 13.059, 6.411], [8.937, 2.584, 9.813], [10.716, 3.702, 8.041], [5.853, 6.181, 13.647], [12.96, 3.19, 3.418], [10.114, 3.819, 3.918], [10.985, 11.7, 10.499], [8.751, 5.951, 10.205], [10.666, 6.5, 3.828], [6.619, 9.261, 1.137], [8.545, 11.28, 1.293], [12.374, 11.756, 12.851], [6.85, 12.62, 9.501], [8.203, 6.431, 0.315], [12.207, 14.753, 9.135], [7.12, 12.287, 5.559], [8.805, 0.166, 8.413], [2.038, 3.54, 10.113], [0.844, 5.417, 6.599], [0.217, 6.369, 2.515], [10.383, 8.122, 10.266], [1.538, 8.714, 1.73], [12.159, 9.711, 3.253], [12.437, 2.208, 0.542], [8.67, 12.877, 11.592], [2.237, 11.413, 4.76]]}}, "run_times": ["melt and quench on a learned NEP in LAMMPS, and an anneal on PET-MAD-S 1.6, 6 runs (100 atoms): 1,339 to 1,713 s each on 4 vCPUs (AMD EPYC).", "r²SCAN+rVV10 relaxation in VASP, 6 runs (100 atoms): 998 to 3,661 s each on 16 vCPUs (AMD EPYC).", "r²SCAN response to a field in VASP, 2 runs (100 atoms): 1,193 to 3,209 s each on 16 vCPUs (AMD EPYC, Intel Xeon).", "r²SCAN+rVV10 force constants in VASP, 2 runs (100 atoms): 819 to 912 s each on 16 vCPUs (AMD EPYC).", "r²SCAN+rVV10 elastic constants in VASP, 6 runs (100 atoms): 1,019 to 1,653 s each on 16 vCPUs (AMD EPYC).", "HSE06 levels in VASP, 4 runs (100 atoms): 200 to 627 s each on 16 vCPUs (AMD EPYC, Intel Xeon).", "r²SCAN optical spectrum in VASP, 4 runs (100 atoms): 1,043 to 1,578 s each on 16 vCPUs (AMD EPYC).", "r²SCAN response to a field in VASP, with no result, 2 runs: 166 to 12,032 s each on 16 vCPUs (AMD EPYC)."]}